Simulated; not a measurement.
{"title": "The binding of Ti–F pairs in Al", "host": {"structure": "face-centred cubic", "space_group": "Fm-3m (225)", "sites_in_the_supercell": 108, "its_shortest_side_Å": 12.0}, "method": "Plane-wave PAW DFT in VASP 6.6.1, at 0 K and with no zero-point energy, in one periodic supercell of the ideal crystal. The learned potential PET-MAD proposed starts, and r²SCAN relaxed them. PBEsol and RPBE are single points on those structures, scaled to each one's own volume, and might themselves prefer others. r²SCAN is corrected to a denser k-mesh, on which the other two ran self-consistently. All three share r²SCAN's correction for elastic images. Relaxations were at a fixed lattice, at 420 eV on a 2×2×2 shifted mesh. The pairs' began shaken, and any symmetry that they nearly ended with was then made exact. The guests' values are from final single points at 500 eV, on a 4×4×4 shifted mesh in r²SCAN, with Gaussian smearing of 0.2 eV extrapolated to none. The denser mesh is 6×6×6 shifted, with r²SCAN's density held, so VASP warns of its stress and forces, which aren't used. The potential relaxed 23 placings of the pair, and r²SCAN 6 of those: the nearest few, and the potential's lowest. So a lower form, or a bound one further apart, can have been missed. Sites are compared without the correction for images, with a replaced atom going to the bulk. Alone, Ti was first relaxed without spin, and then given a starting moment in the final point. No lone moment over 0.15 μB lasted, and the pairs ran without spin. A run with spin began with a few cycles of PBEsol+U, which aren't meant to converge, so that its moments started full. No value has a U.", "definitions": "A binding energy is the total energy of the two lone guests' cells, less that of the pair's cell and the perfect one, so it's positive where they attract. It's corrected for each cell's elastic energy with its periodic images, by point dipoles in an anisotropic continuum, from r²SCAN's stresses and stiffness in all three methods. Each guest is on the site that r²SCAN found lowest for it alone, of those listed as tried, and may shift in a pair. Only the lowest place of each sort is given, and another, such as a second kind of void, can lie within 0.03 eV. The host lacks only the atoms that the guests replace. No further vacancy, antisite or third guest takes part, and nothing precipitates, though any of those may lie far lower. Spins are collinear, with no spin–orbit coupling. A relaxation volume is that by which the free crystal would swell, and a moment is that in the atom's own sphere. A guest's neighbours are the host's atoms up to 0.35 Å beyond its nearest. A lone guest's offset of under 0.1 Å from its site may only be left from a shaken start.", "lab_check": "Pairs of two substitutional guests narrowly missed one of our marks against measurements. For five first-neighbour pairs of In in Cu and Ag, measured by perturbed angular correlation (tabulated by Baumvol et al., Phys. Rev. B 22, 5115), r²SCAN's mean error is 0.032 eV, or 29% of their mean binding, where the mark was 30%. But its mean error in their differences is 78% of the mean difference, where the mark was 70%. The sign is right in those five, and in five of six others of In in Ag (measured by Sternik and Królas). The sixth, In–Mn, attracts in the lab, while r²SCAN finds next to no binding. No other host, and no non-metal guest, was checked.", "known_errors": "The cell's size is probably the largest error. Going from 108 to 256 atoms moved r²SCAN's binding energy of the closest pair by 0.004 eV (2%) for Al–Al in Cu and 0.005 (10%) for Cu–Cu in Al, but by 0.08 (48%) for Ti–O in Al, whose greatest fell by 0.06 (60%). So one of under about 0.1 eV may be the cell's, even where the methods agree. Relaxing at the coarser settings can leave 0.02 eV, which is 20% of a weak binding of 0.1 eV. In five cases, denser meshes moved r²SCAN's by up to 0.024 eV (at most 14% of a case's largest), and the other two methods', with the shared correction, by up to 0.04 (at most 42%). In two, a higher cutoff with harder datasets moved them by up to 0.008 eV (5%). Those tests moved a lone guest's relaxation volume by up to 1.3 Å³ (20%). A harder search with the same potential, from another seed, found no lower pair in 6 of 6 cases. All these tests were in Al or Cu, but for one of the self-consistent mesh in Mo. Halving the smearing moves a binding energy by 0.005 eV on average (5% of a weak one), and by up to 0.025. No second code has repeated these values.", "host's_volume_per_atom_Å³": {"r²SCAN": 15.85, "PBEsol": 16.19, "RPBE": 16.76}, "lone_guests_in_r²SCAN": {"Ti": {"site": "in place of Al", "neighbours_Å": "12 Al at 2.80", "off_its_site_Å": 0.0, "Bader_charge": 0.92, "moment_μB": 0.0, "relaxation_volume_Å³": 0.8, "principal_elastic_dipoles_eV": [0.5, 0.5, 0.5]}, "F": {"site": "off-centre in a vacancy of Al", "other_sites_tried_eV_above_it": {"between the sites": 0.28}, "neighbours_Å": "3 Al at 1.95", "off_its_site_Å": 1.54, "Bader_charge": -1.05, "relaxation_volume_Å³": 2.5, "principal_elastic_dipoles_eV": [-1.5, 3.0, 3.0]}}, "pairs": [{"distance_Å": 2.12, "binding_energy_eV": {"r²SCAN": -0.132, "PBEsol": -0.146, "RPBE": -0.154}, "of_which_the_corrections_eV": {"for_images": 0.001, "r²SCAN's_to_the_densest_mesh": 0.062}, "r²SCAN": {"their_sites'_distance_Å": 2.82, "shared_neighbours": 2, "host's_largest_move_Å": 0.12, "Ti": {"neighbours_Å": "3 Al at 2.74, 2 Al at 2.78, 2 Al at 2.80, 2 Al at 2.81, 2 Al at 3.01", "off_its_site_Å": 0.12, "Bader_charge": 0.98}, "F": {"neighbours_Å": "2 Al at 1.91", "off_its_site_Å": 1.4, "Bader_charge": -0.99}}}, {"distance_Å": 3.52, "binding_energy_eV": {"r²SCAN": 0.1, "PBEsol": 0.101, "RPBE": 0.087}, "of_which_the_corrections_eV": {"for_images": 0.003, "r²SCAN's_to_the_densest_mesh": 0.066}, "r²SCAN": {"their_sites'_distance_Å": 3.99, "shared_neighbours": 2, "host's_largest_move_Å": 0.19, "Ti": {"neighbours_Å": "3 Al at 2.78, 3 Al at 2.79, 4 Al at 2.81, 2 Al at 2.83", "off_its_site_Å": 0.05, "Bader_charge": 0.91}, "F": {"neighbours_Å": "1 Al at 1.89, 2 Al at 1.98", "off_its_site_Å": 1.5, "Bader_charge": -1.05}}}, {"distance_Å": 3.61, "binding_energy_eV": {"r²SCAN": 0.046, "PBEsol": 0.063, "RPBE": 0.049}, "of_which_the_corrections_eV": {"for_images": 0.001, "r²SCAN's_to_the_densest_mesh": 0.062}, "r²SCAN": {"their_sites'_distance_Å": 4.88, "shared_neighbours": 2, "host's_largest_move_Å": 0.15, "Ti": {"neighbours_Å": "3 Al at 2.79, 5 Al at 2.80, 4 Al at 2.82", "off_its_site_Å": 0.02, "Bader_charge": 0.91}, "F": {"neighbours_Å": "1 Al at 1.93, 2 Al at 1.98", "off_its_site_Å": 1.43, "Bader_charge": -1.05}}}, {"distance_Å": 4.19, "binding_energy_eV": {"r²SCAN": -0.18, "PBEsol": -0.196, "RPBE": -0.186}, "of_which_the_corrections_eV": {"for_images": 0.002, "r²SCAN's_to_the_densest_mesh": 0.065}, "r²SCAN": {"their_sites'_distance_Å": 2.82, "shared_neighbours": 0, "host's_largest_move_Å": 0.17, "Ti": {"neighbours_Å": "2 Al at 2.79, 9 Al at 2.80", "off_its_site_Å": 0.01, "Bader_charge": 0.9}, "F": {"neighbours_Å": "2 Al at 1.94, 1 Al at 1.95", "off_its_site_Å": 1.58, "Bader_charge": -1.05}}}, {"distance_Å": 4.34, "binding_energy_eV": {"r²SCAN": 0.04, "PBEsol": 0.046, "RPBE": 0.036}, "of_which_the_corrections_eV": {"for_images": 0.001, "r²SCAN's_to_the_densest_mesh": 0.066}, "r²SCAN": {"their_sites'_distance_Å": 4.88, "shared_neighbours": 1, "host's_largest_move_Å": 0.17, "Ti": {"neighbours_Å": "1 Al at 2.71, 1 Al at 2.79, 4 Al at 2.80, 4 Al at 2.81, 2 Al at 2.82", "off_its_site_Å": 0.02, "Bader_charge": 0.92}, "F": {"neighbours_Å": "1 Al at 1.92, 1 Al at 1.94, 1 Al at 1.99", "off_its_site_Å": 1.54, "Bader_charge": -1.05}}}, {"distance_Å": 4.97, "binding_energy_eV": {"r²SCAN": 0.094, "PBEsol": 0.086, "RPBE": 0.078}, "of_which_the_corrections_eV": {"for_images": 0.004, "r²SCAN's_to_the_densest_mesh": 0.083}, "r²SCAN": {"their_sites'_distance_Å": 3.99, "shared_neighbours": 0, "host's_largest_move_Å": 0.18, "Ti": {"neighbours_Å": "2 Al at 2.78, 2 Al at 2.79, 1 Al at 2.80, 7 Al at 2.81", "off_its_site_Å": 0.04, "Bader_charge": 0.91}, "F": {"neighbours_Å": "1 Al at 1.94, 2 Al at 1.96", "off_its_site_Å": 1.53, "Bader_charge": -1.05}}}], "greatest_binding_energy_of_these_eV": {"r²SCAN": 0.1, "PBEsol": 0.101, "RPBE": 0.087}, "the_methods'_agreement": {"the_closest_form": "repels in r²SCAN, PBEsol and RPBE", "each_method's_lowest_form": "attracts in r²SCAN, PBEsol and RPBE", "methods_that_prefer_another_form_than_r²SCAN's_by_over_0.02_eV": "none"}, "pairing_constant": {"about": "The number of pairs over the product of the lone guests' numbers, all three counted per host atom, in a dilute solution at equilibrium. It's summed over the listed forms that bind, each by its number of orientations, and has no vibrational or magnetic entropy, so it's good only to an order of magnitude at best. It's less sure where a lone guest rattles on its site, as F does in Cu, whose 24 orientations could as well count as one. The guests may not move fast enough to reach it.", "log10_at_100_°C": {"r²SCAN": 2.2, "PBEsol": 2.2, "RPBE": 2.0}, "log10_at_400_°C": {"r²SCAN": 1.7, "PBEsol": 1.7, "RPBE": 1.6}}, "atoms_near_r²SCAN's_lowest_pair_Å": "Ti 0.00 0.00 0.00; F 0.94 -3.25 0.94; Al 2.12 -4.16 2.12; Al 2.03 -1.95 -0.08; Al -0.08 -1.95 2.03; Al -1.96 1.97 0.02; Al 0.02 1.97 -1.96; Al -1.97 -0.01 -1.97; Al 2.00 1.94 0.03; Al 0.03 1.94 2.00; Al 1.98 -0.07 1.98; Al -1.97 -2.00 0.02; Al 0.02 -2.00 -1.97; Al -1.99 0.01 2.01; Al 2.01 0.01 -1.99; Al 2.04 -6.04 0.03; Al 0.03 -6.04 2.04; Al -1.99 -4.02 2.03; Al 2.03 -4.02 -1.99; Al 0.03 -4.02 4.02; Al 4.02 -4.02 0.03", "doubts": ["Some of these results are doubtful; see the notes after them."], "notes_on_the_results": {"doubts": ["Alone, F is in effect an interstitial bound to a vacancy, so part of a binding may be to the vacancy.", "r²SCAN's binding energy is still +0.09 eV in the farthest form, so further shells, and the guests' periodic images, may matter too.", "At 3.52, 3.61, 4.34 and 4.97 Å, the correction to the densest mesh is over half the size of r²SCAN's binding energy, and a denser one could change it again. The methods share that mesh, so their agreement doesn't test it."]}, "run_times": ["a reference's energy against its size, by r²SCAN in VASP (1 atoms): 53 s on 32 vCPUs (AMD EPYC).", "a reference's energy against its size, by PBEsol in VASP (1 atoms): 31 s on 32 vCPUs (AMD EPYC).", "a reference's energy against its size, by RPBE in VASP (1 atoms): 35 s on 32 vCPUs (AMD EPYC).", "a relaxation by r²SCAN at the quick settings, in VASP, 13 runs (108 to 109 atoms): 159 to 718 s each on 32 vCPUs (AMD EPYC, Intel Xeon).", "the strained host, for its stiffness, by r²SCAN in VASP, 6 runs (1 atoms): 191 to 357 s each on 32 vCPUs (AMD EPYC).", "tests of the perfect cell for a distortion and a moment, by r²SCAN in VASP (108 atoms): 1,274 s on 32 vCPUs (AMD EPYC).", "a single point by r²SCAN at the final settings, and on a denser mesh with its density held, in VASP, 10 runs (108 to 109 atoms): 978 to 5,317 s each on 32 vCPUs (AMD EPYC, Intel Xeon).", "a search with the learned potential PET-MAD, 6 runs: 35 to 171 s each on 8 vCPUs (AMD EPYC, Intel Xeon).", "a single point by PBEsol at the final settings, in VASP, 9 runs (108 atoms): 220 to 4,249 s each on 32 vCPUs (AMD EPYC, Intel Xeon).", "a single point by RPBE at the final settings, in VASP, 9 runs (108 atoms): 363 to 4,895 s each on 32 vCPUs (AMD EPYC, Intel Xeon)."]}